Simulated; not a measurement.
{"material": "amorphous Si₁O₀.₈N₀.₈ on Si", "family": "amorphous insulators on silicon, germanium and other cubic channels", "design": {"channel": "Si", "host": "Si", "guest": null, "share": 0.5, "nitrogen": 0.5}, "what": "one periodic stack of amorphous Si₁O₀.₈N₀.₈ and Si(001), with two interfaces", "formula": "N50O49Si142", "method": "A stack is periodic, with two abrupt interfaces on Si(001), and has no native oxide, interlayer, hydrogen or fixed charge. The insulator has just enough extra anions to take the electrons of the faces' cut bonds. The insulator was melted and quenched between the faces by the learned potential PET-MAD, with every mass set to 25 u, under restraints that keep the channel whole, its back bonds free of anions, the anions apart and the film unpolarised. Then r²SCAN relaxed it for up to about eight steps at one k-point, with the channel's inner planes held, and lined up the two sides by the potentials at their atoms. The insulator's edges are medians over 5 cells of the glass alone, which PET-MAD quenched and r²SCAN relaxed. They are from PBE0 with 1/ε∞ of exact exchange, in one snapshot of PET-MAD's zero-point and 300 K vibrations. The channel's edges are HSE06's at r²SCAN's lattice, with the valence edge raised as spin–orbit coupling raises r²SCAN's. The code is our DFT code, but for the channel's lattice and spin–orbit shift and the glass's ε∞, which are VASP's.", "check_against_measurements": {"summary": "This method failed its check, against internal photoemission from one group on 12 channels and photoemission from seven groups on silicon. Between channels, a change in the insulator's conduction edge over the channel's valence edge was 0.68 eV off (root mean square), where 0.5 was allowed and predicting no change gives 0.70. A change of insulator was 0.69 eV off for electrons, against 0.64, and 0.87 for holes, against 0.92. Without silica, both were about twice as far off as predicting no change. Against internal photoemission, the conduction edges of insulators other than silica lay 0.5 eV too low on silicon, on average, and 0.5 eV too high on germanium. Barriers for holes were 0.7 eV too high on average, and Al₂O₃'s and HfO₂'s on silicon 0.9 to 2.3 eV too high. Nine of the alloy channels weren't compared, SiGe among them. The channel's gap, which the barrier for electrons subtracts, is unchecked, as are the density, the permittivity and the bonds.", "properties": {}}, "caveats": ["The potential feels no long-range field, and it sets where the ions near the interface end up, and so the interface's dipole. Melting eight pairs again in r²SCAN moved their mean barriers by up to 0.7 eV, and the standard errors leave that out.", "A stack has a gap if r²SCAN gives it over 0.3 eV at its one k-point. The others are averaged in, and the mean is unsound if they are the majority.", "By our own rule, a cell is partly crystallised if its cations' strongest Bragg peak is over half a perfect crystal's. Glassy ones have 0.15 to 0.4 of it, and some lie between.", "The hybrid's gaps of these glasses can miss those of real films by about 2 eV either way. Silica's is 9.9 eV against a measured 8.9 (Afanas'ev and Stesmans, 2000)."], "against_photoemission": "This very pair wasn't compared. In the check's SiO₂ on Si, the insulator's conduction edge over the channel's valence edge is 0.11 eV below the median of 3 series of measurements (whose values span 0.2 eV), and the barrier for holes is 1.13 eV above the median of 5 series of measurements (whose values span 0.5 eV). Nitrogen moves the valence edge, and this design may miss by another amount.", "this_stack": {"electron_barrier_ev": 3.196, "hole_barrier_ev": 2.115, "r2scan_gap_at_one_k_point_ev": 0.568}, "mean_of_all_stacks": {"electron_barrier_ev": null, "hole_barrier_ev": null, "percent_with_a_gap": 20.0}, "partly_crystallised": false, "strongest_bragg_peak_of_the_cations": 0.147, "mean_atom_of_the_channel_faces": {"bonds_to_insulator_anions": 1.938, "bonds_to_insulator_cations": 0.188, "bonds_along_the_face": 0.125, "share_with_under_four_bonds": 0.0}, "largest_force_left_ev_angstrom": 0.088, "quench_ps": 13.8, "structure_from_learned_potential": {"lattice_angstrom": [[10.88, 0.0, 0.0], [0.0, 10.88, 0.0], [0.0, 0.0, 32.12]], "sites_fractional": [["Si", 0.0105, 0.0509, 0.4318], ["Si", 0.2401, 0.2266, 0.4235], ["Si", 0.9019, 0.4781, 0.4358], ["Si", 0.2978, 0.8031, 0.4245], ["Si", 0.4654, 0.9629, 0.4184], ["Si", 0.7638, 0.2629, 0.413], ["Si", 0.5263, 0.5273, 0.4177], ["Si", 0.7117, 0.7566, 0.4269], ["Si", 0.1397, 0.343, 0.3724], ["Si", 0.3777, 0.1238, 0.3807], ["Si", 0.12, 0.8857, 0.3901], ["Si", 0.3668, 0.6309, 0.3832], ["Si", 0.6259, 0.3838, 0.375], ["Si", 0.8721, 0.1133, 0.3789], ["Si", 0.6139, 0.8735, 0.3766], ["Si", 0.8681, 0.6396, 0.388], ["Si", 0.9922, 0.2416, 0.336], ["Si", 0.2444, 0.9997, 0.3407], ["Si", 0.0036, 0.7538, 0.3439], ["Si", 0.2475, 0.5001, 0.34], ["Si", 0.499, 0.2506, 0.338], ["Si", 0.7463, 0.9938, 0.3374], ["Si", 0.4939, 0.7426, 0.337], ["Si", 0.7581, 0.5109, 0.3383], ["Si", 0.125, 0.125, 0.2964], ["Si", 0.375, 0.375, 0.2964], ["Si", 0.125, 0.625, 0.2964], ["Si", 0.375, 0.875, 0.2964], ["Si", 0.625, 0.125, 0.2964], ["Si", 0.875, 0.375, 0.2964], ["Si", 0.625, 0.625, 0.2964], ["Si", 0.875, 0.875, 0.2964], ["Si", 0.0, 0.0, 0.254], ["Si", 0.25, 0.25, 0.254], ["Si", 0.0, 0.5, 0.254], ["Si", 0.25, 0.75, 0.254], ["Si", 0.5, 0.0, 0.254], ["Si", 0.75, 0.25, 0.254], ["Si", 0.5, 0.5, 0.254], ["Si", 0.75, 0.75, 0.254], ["Si", 0.125, 0.375, 0.2117], ["Si", 0.375, 0.125, 0.2117], ["Si", 0.125, 0.875, 0.2117], ["Si", 0.375, 0.625, 0.2117], ["Si", 0.625, 0.375, 0.2117], ["Si", 0.875, 0.125, 0.2117], ["Si", 0.625, 0.875, 0.2117], ["Si", 0.875, 0.625, 0.2117], ["Si", 0.0, 0.25, 0.1694], ["Si", 0.25, 0.0, 0.1694], ["Si", 0.0, 0.75, 0.1694], ["Si", 0.25, 0.5, 0.1694], ["Si", 0.5, 0.25, 0.1694], ["Si", 0.75, 0.0, 0.1694], ["Si", 0.5, 0.75, 0.1694], ["Si", 0.75, 0.5, 0.1694], ["Si", 0.125, 0.125, 0.127], ["Si", 0.375, 0.375, 0.127], ["Si", 0.125, 0.625, 0.127], ["Si", 0.375, 0.875, 0.127], ["Si", 0.625, 0.125, 0.127], ["Si", 0.875, 0.375, 0.127], ["Si", 0.625, 0.625, 0.127], ["Si", 0.875, 0.875, 0.127], ["Si", 0.0059, 0.0003, 0.0826], ["Si", 0.2581, 0.2402, 0.0802], ["Si", 0.0072, 0.4936, 0.0859], ["Si", 0.2445, 0.7575, 0.0861], ["Si", 0.5005, 0.9975, 0.081], ["Si", 0.7475, 0.255, 0.0847], ["Si", 0.5054, 0.4936, 0.0826], ["Si", 0.753, 0.7442, 0.0852], ["Si", 0.1256, 0.3671, 0.0412], ["Si", 0.3867, 0.1217, 0.0306], ["Si", 0.1364, 0.8822, 0.0374], ["Si", 0.3642, 0.6223, 0.0489], ["Si", 0.6359, 0.3744, 0.0355], ["Si", 0.8783, 0.1337, 0.0444], ["Si", 0.622, 0.8555, 0.0418], ["Si", 0.8897, 0.6246, 0.0452], ["Si", 0.9719, 0.28, 0.9986], ["Si", 0.2791, 0.9711, 0.9863], ["Si", 0.0327, 0.7261, 0.0013], ["Si", 0.2313, 0.5179, 0.0047], ["Si", 0.5575, 0.2148, 0.9884], ["Si", 0.7517, 0.9998, 0.0085], ["Si", 0.4609, 0.7421, 0.0003], ["Si", 0.7843, 0.5016, 0.9983], ["N", 0.2178, 0.3302, 0.5998], ["N", 0.1196, 0.2723, 0.5189], ["Si", 0.7398, 0.5603, 0.5454], ["O", 0.8562, 0.1992, 0.6796], ["Si", 0.8277, 0.5984, 0.7929], ["N", 0.0097, 0.3902, 0.884], ["O", 0.8909, 0.2295, 0.8184], ["Si", 0.2474, 0.0517, 0.5786], ["N", 0.6728, 0.0651, 0.8924], ["N", 0.8375, 0.6367, 0.744], ["N", 0.6015, 0.8399, 0.9356], ["Si", 0.4757, 0.3219, 0.8983], ["N", 0.1118, 0.169, 0.7914], ["O", 0.1488, 0.7373, 0.5407], ["N", 0.1768, 0.8173, 0.8766], ["N", 0.5225, 0.8815, 0.5283], ["O", 0.7757, 0.8403, 0.5595], ["Si", 0.532, 0.4154, 0.7374], ["O", 0.5734, 0.2764, 0.8621], ["O", 0.6764, 0.3485, 0.6388], ["Si", 0.4282, 0.9324, 0.7795], ["N", 0.4384, 0.9789, 0.8927], ["Si", 0.6615, 0.3896, 0.4807], ["O", 0.5302, 0.5988, 0.82], ["O", 0.8376, 0.8098, 0.8933], ["Si", 0.7643, 0.4714, 0.6385], ["N", 0.8823, 0.3982, 0.9737], ["O", 0.6074, 0.6476, 0.4316], ["O", 0.8498, 0.27, 0.5332], ["Si", 0.3677, 0.5649, 0.927], ["O", 0.2103, 0.0652, 0.8634], ["N", 0.4577, 0.2624, 0.6117], ["Si", 0.9314, 0.3199, 0.6944], ["N", 0.7187, 0.2455, 0.4646], ["Si", 0.1677, 0.2296, 0.6407], ["O", 0.3525, 0.2334, 0.8981], ["N", 0.2222, 0.5666, 0.8921], ["N", 0.4171, 0.3903, 0.5386], ["O", 0.0338, 0.8771, 0.5942], ["N", 0.8645, 0.4528, 0.6788], ["N", 0.6358, 0.0783, 0.9807], ["Si", 0.1445, 0.4514, 0.8718], ["O", 0.5491, 0.0117, 0.4579], ["Si", 0.8807, 0.3548, 0.8474], ["Si", 0.3545, 0.2931, 0.5744], ["O", 0.5185, 0.7664, 0.6059], ["N", 0.4932, 0.6329, 0.961], ["Si", 0.6327, 0.6797, 0.9407], ["Si", 0.5506, 0.6342, 0.6396], ["O", 0.7198, 0.0105, 0.7051], ["Si", 0.1003, 0.1233, 0.5008], ["N", 0.8122, 0.9502, 0.9609], ["O", 0.8378, 0.6424, 0.5193], ["Si", 0.8279, 0.7918, 0.5147], ["Si", 0.7328, 0.7576, 0.8629], ["O", 0.9149, 0.0757, 0.7476], ["N", 0.6651, 0.4215, 0.5318], ["O", 0.2741, 0.7577, 0.4723], ["Si", 0.7693, 0.5495, 0.7101], ["Si", 0.8582, 0.0628, 0.7006], ["N", 0.6588, 0.6396, 0.8893], ["Si", 0.3742, 0.4231, 0.4881], ["O", 0.1938, 0.3945, 0.8291], ["N", 0.7172, 0.0511, 0.523], ["Si", 0.1456, 0.9486, 0.8967], ["O", 0.0034, 0.9746, 0.9073], ["O", 0.0179, 0.4539, 0.5485], ["N", 0.1257, 0.0956, 0.614], ["Si", 0.1755, 0.4074, 0.7035], ["O", 0.7699, 0.4813, 0.4609], ["N", 0.1547, 0.0019, 0.5351], ["N", 0.4317, 0.5401, 0.7493], ["N", 0.4707, 0.4089, 0.6876], ["N", 0.1508, 0.1178, 0.4483], ["O", 0.8702, 0.0474, 0.5917], ["Si", 0.529, 0.3739, 0.6402], ["N", 0.2462, 0.5231, 0.4988], ["Si", 0.507, 0.7504, 0.5506], ["Si", 0.673, 0.9835, 0.9387], ["O", 0.6338, 0.9848, 0.6033], ["N", 0.5148, 0.5054, 0.6091], ["Si", 0.5707, 0.0158, 0.7005], ["Si", 0.9633, 0.1916, 0.7761], ["Si", 0.8919, 0.3762, 0.5658], ["Si", 0.2133, 0.291, 0.7922], ["Si", 0.4143, 0.1404, 0.6416], ["O", 0.4693, 0.7881, 0.7723], ["N", 0.3724, 0.8478, 0.9705], ["O", 0.2989, 0.6631, 0.8154], ["Si", 0.5338, 0.484, 0.5567], ["O", 0.4435, 0.6582, 0.6729], ["O", 0.1309, 0.6189, 0.9882], ["N", 0.9479, 0.0975, 0.481], ["N", 0.3771, 0.0044, 0.6122], ["O", 0.2908, 0.1855, 0.6662], ["O", 0.5365, 0.1303, 0.6694], ["O", 0.6733, 0.456, 0.7344], ["Si", 0.0972, 0.3359, 0.5676], ["N", 0.4537, 0.4743, 0.8934], ["O", 0.5328, 0.2838, 0.7619], ["N", 0.8491, 0.4758, 0.8201], ["O", 0.0069, 0.2284, 0.9512], ["O", 0.3752, 0.6821, 0.5442], ["N", 0.0836, 0.3076, 0.6772], ["N", 0.5136, 0.4399, 0.4629], ["N", 0.5998, 0.6279, 0.5453], ["Si", 0.6218, 0.9446, 0.4963], ["Si", 0.4259, 0.6506, 0.7875], ["O", 0.7415, 0.6159, 0.9673], ["Si", 0.5687, 0.9926, 0.8592], ["N", 0.5688, 0.2713, 0.938], ["O", 0.3053, 0.4746, 0.9626], ["O", 0.3201, 0.1605, 0.5533], ["Si", 0.511, 0.9177, 0.6212], ["O", 0.2087, 0.3696, 0.7498], ["O", 0.7957, 0.7189, 0.8201], ["Si", 0.0746, 0.8652, 0.5452], ["Si", 0.2305, 0.0716, 0.8079], ["Si", 0.9921, 0.004, 0.6187], ["N", 0.7327, 0.8349, 0.4739], ["O", 0.532, 0.8985, 0.6708], ["N", 0.4732, 0.0365, 0.7402], ["Si", 0.5219, 0.598, 0.8697], ["O", 0.9886, 0.7758, 0.9561], ["O", 0.6277, 0.8574, 0.8505], ["N", 0.2307, 0.0239, 0.9374], ["O", 0.9782, 0.2936, 0.5971], ["O", 0.9646, 0.8499, 0.5111], ["N", 0.6914, 0.5983, 0.6608], ["N", 0.8126, 0.4945, 0.5882], ["N", 0.2351, 0.5269, 0.6831], ["N", 0.3343, 0.1967, 0.7999], ["Si", 0.6712, 0.223, 0.8976], ["Si", 0.1467, 0.4032, 0.4862], ["N", 0.2736, 0.3379, 0.4587], ["O", 0.9457, 0.9866, 0.6669], ["N", 0.4072, 0.7075, 0.8911], ["Si", 0.8094, 0.1616, 0.5006], ["Si", 0.2618, 0.7015, 0.8639], ["Si", 0.3805, 0.542, 0.6977], ["Si", 0.4454, 0.844, 0.9219], ["Si", 0.9129, 0.8768, 0.93], ["Si", 0.3241, 0.0866, 0.9001], ["N", 0.5222, 0.04, 0.8126], ["O", 0.029, 0.4583, 0.4615], ["O", 0.8918, 0.3495, 0.4102], ["N", 0.8061, 0.2993, 0.893], ["Si", 0.7481, 0.9853, 0.5711], ["N", 0.2793, 0.9413, 0.7901], ["Si", 0.4741, 0.1555, 0.7792], ["Si", 0.2569, 0.6738, 0.5139], ["Si", 0.9248, 0.3338, 0.926], ["O", 0.9499, 0.3118, 0.7448]]}, "structure_after_r2scan": {"lattice_angstrom": [[10.88, 0.0, 0.0], [0.0, 10.88, 0.0], [0.0, 0.0, 32.12]], "sites_fractional": [["Si", 0.0092, 0.0543, 0.4331], ["Si", 0.2376, 0.2306, 0.4254], ["Si", 0.9017, 0.4838, 0.437], ["Si", 0.2983, 0.8057, 0.4257], ["Si", 0.4632, 0.9654, 0.4196], ["Si", 0.7645, 0.268, 0.4144], ["Si", 0.5261, 0.531, 0.4193], ["Si", 0.7085, 0.7596, 0.4287], ["Si", 0.1371, 0.3456, 0.3737], ["Si", 0.3763, 0.1276, 0.3812], ["Si", 0.1198, 0.8881, 0.3913], ["Si", 0.367, 0.633, 0.3843], ["Si", 0.6254, 0.3873, 0.3764], ["Si", 0.8701, 0.1154, 0.3802], ["Si", 0.6126, 0.8766, 0.3773], ["Si", 0.8663, 0.6431, 0.3883], ["Si", 0.9911, 0.2416, 0.3367], ["Si", 0.2441, 0.0007, 0.341], ["Si", 0.0043, 0.7558, 0.3442], ["Si", 0.2481, 0.5022, 0.3405], ["Si", 0.5005, 0.2525, 0.3385], ["Si", 0.7466, 0.9943, 0.3378], ["Si", 0.4947, 0.7432, 0.3374], ["Si", 0.758, 0.5111, 0.3388], ["Si", 0.125, 0.125, 0.2964], ["Si", 0.375, 0.375, 0.2964], ["Si", 0.125, 0.625, 0.2964], ["Si", 0.375, 0.875, 0.2964], ["Si", 0.625, 0.125, 0.2964], ["Si", 0.875, 0.375, 0.2964], ["Si", 0.625, 0.625, 0.2964], ["Si", 0.875, 0.875, 0.2964], ["Si", 0.0, 0.0, 0.254], ["Si", 0.25, 0.25, 0.254], ["Si", 0.0, 0.5, 0.254], ["Si", 0.25, 0.75, 0.254], ["Si", 0.5, 0.0, 0.254], ["Si", 0.75, 0.25, 0.254], ["Si", 0.5, 0.5, 0.254], ["Si", 0.75, 0.75, 0.254], ["Si", 0.125, 0.375, 0.2117], ["Si", 0.375, 0.125, 0.2117], ["Si", 0.125, 0.875, 0.2117], ["Si", 0.375, 0.625, 0.2117], ["Si", 0.625, 0.375, 0.2117], ["Si", 0.875, 0.125, 0.2117], ["Si", 0.625, 0.875, 0.2117], ["Si", 0.875, 0.625, 0.2117], ["Si", 0.0, 0.25, 0.1694], ["Si", 0.25, 0.0, 0.1694], ["Si", 0.0, 0.75, 0.1694], ["Si", 0.25, 0.5, 0.1694], ["Si", 0.5, 0.25, 0.1694], ["Si", 0.75, 0.0, 0.1694], ["Si", 0.5, 0.75, 0.1694], ["Si", 0.75, 0.5, 0.1694], ["Si", 0.125, 0.125, 0.127], ["Si", 0.375, 0.375, 0.127], ["Si", 0.125, 0.625, 0.127], ["Si", 0.375, 0.875, 0.127], ["Si", 0.625, 0.125, 0.127], ["Si", 0.875, 0.375, 0.127], ["Si", 0.625, 0.625, 0.127], ["Si", 0.875, 0.875, 0.127], ["Si", 0.0054, 0.0004, 0.0836], ["Si", 0.2581, 0.2398, 0.0809], ["Si", 0.0067, 0.494, 0.0864], ["Si", 0.244, 0.7572, 0.0866], ["Si", 0.5001, 0.9973, 0.0815], ["Si", 0.7472, 0.2555, 0.0851], ["Si", 0.5057, 0.4929, 0.0835], ["Si", 0.7517, 0.7449, 0.0858], ["Si", 0.1245, 0.3654, 0.0422], ["Si", 0.3845, 0.1211, 0.031], ["Si", 0.1338, 0.8824, 0.0384], ["Si", 0.3639, 0.6205, 0.0502], ["Si", 0.6335, 0.3746, 0.0359], ["Si", 0.8771, 0.132, 0.0454], ["Si", 0.619, 0.8536, 0.0424], ["Si", 0.8872, 0.6246, 0.0463], ["Si", 0.9696, 0.2785, 0.0005], ["Si", 0.2767, 0.9691, 0.9879], ["Si", 0.0299, 0.7259, 0.0031], ["Si", 0.2296, 0.5175, 0.0065], ["Si", 0.5552, 0.2131, 0.9899], ["Si", 0.7495, 0.9983, 0.0104], ["Si", 0.459, 0.7402, 0.0017], ["Si", 0.7827, 0.5011, 0.0], ["N", 0.2154, 0.3369, 0.6009], ["N", 0.1173, 0.2773, 0.52], ["Si", 0.7388, 0.5659, 0.5469], ["O", 0.853, 0.2047, 0.6817], ["Si", 0.8294, 0.5989, 0.7952], ["N", 0.0088, 0.3867, 0.8862], ["O", 0.8869, 0.2296, 0.8196], ["Si", 0.2457, 0.0564, 0.58], ["N", 0.6699, 0.0642, 0.8946], ["N", 0.8379, 0.6368, 0.7465], ["N", 0.5981, 0.839, 0.938], ["Si", 0.4734, 0.3208, 0.8999], ["N", 0.1095, 0.1712, 0.7932], ["O", 0.1475, 0.7422, 0.5413], ["N", 0.1748, 0.8163, 0.8794], ["N", 0.5222, 0.8869, 0.5312], ["O", 0.7752, 0.8446, 0.5611], ["Si", 0.5293, 0.4191, 0.739], ["O", 0.5712, 0.2753, 0.8637], ["O", 0.6747, 0.3546, 0.641], ["Si", 0.4258, 0.9353, 0.7811], ["N", 0.4354, 0.9787, 0.8948], ["Si", 0.6615, 0.3939, 0.4822], ["O", 0.5281, 0.6014, 0.8219], ["O", 0.831, 0.8099, 0.8958], ["Si", 0.7632, 0.4773, 0.6402], ["N", 0.8804, 0.3962, 0.9758], ["O", 0.6043, 0.6519, 0.4347], ["O", 0.847, 0.2716, 0.5359], ["Si", 0.3635, 0.564, 0.928], ["O", 0.2058, 0.0655, 0.8654], ["N", 0.4566, 0.2683, 0.6131], ["Si", 0.9299, 0.3243, 0.696], ["N", 0.7196, 0.25, 0.4661], ["Si", 0.1647, 0.2353, 0.6414], ["O", 0.3501, 0.2323, 0.9007], ["N", 0.22, 0.5657, 0.8932], ["N", 0.4164, 0.3958, 0.5402], ["O", 0.0332, 0.8818, 0.5953], ["N", 0.8624, 0.4572, 0.6808], ["N", 0.6351, 0.0776, 0.9827], ["Si", 0.1397, 0.4528, 0.8723], ["O", 0.5448, 0.0132, 0.4595], ["Si", 0.8805, 0.3536, 0.8492], ["Si", 0.3526, 0.2994, 0.576], ["O", 0.5165, 0.7709, 0.6079], ["N", 0.4908, 0.6309, 0.963], ["Si", 0.6297, 0.6787, 0.9424], ["Si", 0.549, 0.6389, 0.6415], ["O", 0.7166, 0.0166, 0.7069], ["Si", 0.0988, 0.128, 0.5022], ["N", 0.8101, 0.9479, 0.9633], ["O", 0.8377, 0.6474, 0.5211], ["Si", 0.827, 0.7965, 0.5162], ["Si", 0.7285, 0.757, 0.8646], ["O", 0.9126, 0.0791, 0.7487], ["N", 0.6642, 0.4272, 0.5332], ["O", 0.2788, 0.7619, 0.4739], ["Si", 0.7673, 0.5531, 0.7121], ["Si", 0.8555, 0.0672, 0.7015], ["N", 0.6561, 0.6388, 0.8912], ["Si", 0.3732, 0.4268, 0.4896], ["O", 0.187, 0.3989, 0.8289], ["N", 0.7148, 0.0552, 0.5244], ["Si", 0.142, 0.948, 0.8987], ["O", 0.9995, 0.9732, 0.909], ["O", 0.0142, 0.4578, 0.5491], ["N", 0.1235, 0.1001, 0.6154], ["Si", 0.1755, 0.4101, 0.7047], ["O", 0.7707, 0.4858, 0.4627], ["N", 0.1533, 0.0068, 0.5366], ["N", 0.4293, 0.5437, 0.7513], ["N", 0.4682, 0.4135, 0.6894], ["N", 0.1492, 0.1212, 0.4498], ["O", 0.8686, 0.0518, 0.5929], ["Si", 0.5274, 0.3791, 0.6418], ["N", 0.2456, 0.527, 0.5009], ["Si", 0.5055, 0.7543, 0.5524], ["Si", 0.6712, 0.982, 0.9404], ["O", 0.6343, 0.9889, 0.6056], ["N", 0.5126, 0.5109, 0.611], ["Si", 0.5675, 0.0209, 0.702], ["Si", 0.9616, 0.1943, 0.7771], ["Si", 0.889, 0.3801, 0.5675], ["Si", 0.2117, 0.2928, 0.7933], ["Si", 0.4124, 0.1464, 0.6428], ["O", 0.4679, 0.7914, 0.7745], ["N", 0.3705, 0.8464, 0.9727], ["O", 0.2977, 0.6656, 0.8173], ["Si", 0.5333, 0.4883, 0.5585], ["O", 0.4422, 0.6625, 0.6749], ["O", 0.1294, 0.6193, 0.9911], ["N", 0.9466, 0.1019, 0.4825], ["N", 0.3763, 0.0102, 0.6139], ["O", 0.2886, 0.193, 0.6668], ["O", 0.5323, 0.1366, 0.6717], ["O", 0.6707, 0.4603, 0.7366], ["Si", 0.0951, 0.3418, 0.5686], ["N", 0.4516, 0.4731, 0.895], ["O", 0.5296, 0.2885, 0.7647], ["N", 0.8554, 0.4797, 0.8237], ["O", 0.0042, 0.226, 0.9532], ["O", 0.3735, 0.6867, 0.5464], ["N", 0.0817, 0.3122, 0.6785], ["N", 0.5128, 0.4433, 0.4644], ["N", 0.5987, 0.6327, 0.5476], ["Si", 0.6193, 0.9484, 0.498], ["Si", 0.424, 0.6537, 0.7892], ["O", 0.7382, 0.6151, 0.9694], ["Si", 0.5655, 0.9931, 0.861], ["N", 0.5666, 0.2706, 0.9396], ["O", 0.3015, 0.4748, 0.9641], ["O", 0.3182, 0.1663, 0.5554], ["Si", 0.5095, 0.9228, 0.6225], ["O", 0.2132, 0.3665, 0.7501], ["O", 0.7938, 0.719, 0.8223], ["Si", 0.0735, 0.8701, 0.5463], ["Si", 0.2282, 0.074, 0.8098], ["Si", 0.9908, 0.0086, 0.6197], ["N", 0.7301, 0.8384, 0.4757], ["O", 0.5296, 0.9042, 0.6723], ["N", 0.4715, 0.0402, 0.7423], ["Si", 0.5196, 0.5968, 0.8714], ["O", 0.9853, 0.7736, 0.9578], ["O", 0.6227, 0.8568, 0.8528], ["N", 0.2277, 0.0225, 0.9393], ["O", 0.9771, 0.3002, 0.599], ["O", 0.9633, 0.855, 0.5123], ["N", 0.6899, 0.6036, 0.663], ["N", 0.8108, 0.499, 0.5899], ["N", 0.2315, 0.5341, 0.6864], ["N", 0.3323, 0.1992, 0.803], ["Si", 0.6689, 0.222, 0.8993], ["Si", 0.1449, 0.4089, 0.4876], ["N", 0.2722, 0.3413, 0.4607], ["O", 0.9428, 0.9918, 0.6679], ["N", 0.4046, 0.7059, 0.8933], ["Si", 0.8079, 0.1655, 0.5022], ["Si", 0.2599, 0.7017, 0.8657], ["Si", 0.3781, 0.5467, 0.6996], ["Si", 0.4424, 0.8434, 0.9236], ["Si", 0.9096, 0.8753, 0.9318], ["Si", 0.3205, 0.0857, 0.9018], ["N", 0.5202, 0.0427, 0.8147], ["O", 0.0297, 0.4685, 0.4626], ["O", 0.8936, 0.3525, 0.4128], ["N", 0.804, 0.2983, 0.8948], ["Si", 0.7464, 0.9895, 0.5725], ["N", 0.2784, 0.9431, 0.7932], ["Si", 0.4718, 0.1587, 0.7814], ["Si", 0.2567, 0.678, 0.5153], ["Si", 0.9229, 0.3316, 0.9277], ["O", 0.9502, 0.3158, 0.7466]]}, "definitions": "The barrier for holes is the channel's valence edge less the insulator's, and that for electrons is the insulator's conduction edge less the channel's. By our own rule, the glass's valence edge passes over one filled level for every 20 anions, which in oxides usually puts it 0.2 to 0.7 eV under the highest, and with nitrogen can put it further. Its conduction edge passes over up to as many empty levels that are spread over fewer than ten atoms.", "notes_on_the_results": {"why_null": "Most of this design's stacks have no gap, so charge can cross their interfaces and pin the line-up. The mean barriers are left null, as are those of each stack with no gap."}, "run_times": ["r²SCAN and HSE06 on the channel's crystal in our DFT code (8 atoms): 26 s on 16 vCPUs (Intel Xeon).", "melt, quench and vibrations of the glass with PET-MAD, 6 runs (125 atoms): 1,807 to 3,124 s each on 4 vCPUs (AMD EPYC).", "r²SCAN relaxation of the glass in our DFT code, 5 runs (125 atoms): 89 to 434 s each on 16 vCPUs (AMD EPYC).", "levels of the glass in our DFT code, once with HSE06 and twice with dielectric-dependent PBE0, 5 runs (125 atoms): 281 to 481 s each on 16 vCPUs (AMD EPYC, Intel Xeon).", "r²SCAN relaxation of the glass in our DFT code, with no result: 279 s on 16 vCPUs (AMD EPYC).", "melt and quench of the insulator on the channel with PET-MAD, 10 runs (241 atoms): 1,400 to 1,699 s each on 16 vCPUs (AMD EPYC, Intel Xeon).", "r²SCAN relaxation of the stack in our DFT code, 10 runs (241 atoms): 78 to 253 s each on 16 vCPUs (AMD EPYC, Intel Xeon)."]}